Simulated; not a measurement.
{"formula": "HfPd14Zn", "space_group": "P4/mmm", "property": "plasma frequency and Fermi velocity", "method": {"name": "r²SCAN", "program": "The DFT code and BoltzTraP2 26.3.1", "known_error": "In our tests on 28 metals, its plasma frequencies missed the measured ones by 13% in the median and were mostly too high, most of all in the magnets Fe and FeSn, at 1.7 and 2.6 times the measured."}, "notes": ["BoltzTraP2 interpolated the bands from 10115 irreducible k-points. The sums over the Fermi surface are at 300 K, without spin–orbit coupling. The plasma frequency is Drude's, unscreened. All electrons are taken to have one mean free path λ, which isn't calculated. Correlations that make electrons heavier are left out."], "structure": {"cell": {"a": 5.573, "c": 7.77}, "sites": [["Hf", "1a", 0, 0, 0], ["Pd", "1b", 0, 0, 0.5], ["Pd", "1d", 0.5, 0.5, 0.5], ["Pd", "2e", 0, 0.5, 0.5], ["Pd", "2f", 0, 0.5, 0], ["Pd", "8r", 0.2507, 0.2507, 0.2463], ["Zn", "1c", 0.5, 0.5, 0]], "relaxed_in": "r²SCAN", "starting_structure": "a calculated one from the Alexandria database"}, "values": {"plasma_frequency_eV": 4.2, "rms_fermi_velocity_1e5_m_per_s": 3.54, "resistivity_times_mean_free_path_1e-16_ohm_m2": 11.8, "lowest_plasma_frequency_eV": 3.79, "highest_plasma_frequency_eV": 4.39, "resistivity_times_mean_free_path_along_best_axis_1e-16_ohm_m2": 11.1, "resistivity_times_mean_free_path_along_worst_axis_1e-16_ohm_m2": 13.4}, "ground_state": {"method": "r²SCAN", "program": "dft", "energy_above_hull_meV_per_atom": 26, "magnetic_order": "none"}, "notes_on_the_results": {"notes": ["The plasma frequency is 4.39 eV in the ab plane and 3.79 along c, with a root mean square of 4.20. On their own k-mesh, these sums have 0.81 states per eV and atom at the Fermi level.", "The resistivity times λ is 11.1 × 10⁻¹⁶ Ω m² in the ab plane and 13.4 along c, with a harmonic mean of 11.8."]}, "run_times": {"this_property": ["r²SCAN single point with band energies, 39 runs (16 atoms, 245 k-points): from 13 s (bands at 100 k-points) to 94 s (bands at 320 k-points) on 16 vCPUs, summing to 28 min.", "BoltzTraP2, band interpolation and Boltzmann transport, 5 runs (16 atoms, 15 bands): from 5 s (40 irreducible k-points) to 22 s (1,404 irreducible k-points) on 4 vCPUs (Intel Xeon), summing to 52 s.", "BoltzTraP2, band interpolation and Boltzmann transport, 2 runs (16 atoms, 15 bands): 66 s (3,672 irreducible k-points) and 7.8 min (10,115 irreducible k-points) on 32 vCPUs (AMD EPYC).", "Together these used 12 vCPU-hours."]}}